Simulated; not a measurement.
{"formula": "FeCoIrZn", "space_group": "F-43m", "property": "optical response and colour of a metal", "method": {"name": "r²SCAN", "program": "dft", "known_error": "In our tests on 21 metals, its reflectance near 633 nm missed the measured one by 4 percentage points in the median, but by 19 to 28 in copper, TiN and AuAl₂, and in an earlier test by 38 in VN."}, "notes": ["The spectrum is that of independent particles, without local fields or spin–orbit coupling. The free electrons' damping isn't calculated, but taken as 0.1 eV. The transitions between bands are smeared by 0.1 eV, and their lifetimes, which would smooth peaks and dips, are left out.", "A reflectance is a flat surface's at normal incidence, and the colour is that of its mirror reflection in daylight. They and ε are means over polarisations. The film is free-standing and has that mean ε, and the sunlight is AM1.5G. The sphere is far smaller than the wavelength, and a value for a range is a mean over photon energy. The dip is the lowest clear local minimum from 390 to 750 nm, and its place is only rough.", "These are the figures of the magnetic order that is given, and can change much with that order. The plasma energy and colour can be far off if the moments are false.", "The lowest plasmon is taken as the first energy at which ε₁ rises through zero with an ε₂ under 2, or under 5 if that zero is sharp. The strongest peak of energy loss can lie far higher. Over 8 eV ε₁ often grazes zero, so the plasmon can be many eV wide, and another zero could have counted. Its energy hasn't been tested against measurement.", "The remaining notes are on the crystal's structure and ground state.", "r²SCAN puts the magnetic metals Cr, Fe and Co too low in energy beside many of their compounds, so one that has been made can seem unstable, most of all where that element is among its competing phases.", "r²SCAN can give a metal moments that are too large, or that the real one lacks, and can choose the wrong order."], "structure": {"cell": {"a": 5.865}, "sites": [["Fe", "4a", 0, 0, 0], ["Co", "4c", 0.25, 0.25, 0.25], ["Ir", "4d", 0.75, 0.75, 0.75], ["Zn", "4b", 0.5, 0.5, 0.5]], "relaxed_in": "r²SCAN", "starting_structure": "a calculated one from the Open Quantum Materials Database"}, "values": {"unscreened_plasma_energy_of_free_electrons_eV": 5.13, "lowest_plasmon_eV": 15.42, "interband_onset_eV": null, "reflectance_percent": {"450 nm": 58, "550 nm": 67, "633 nm": 60, "650 nm": 60}, "permittivity_at_633_nm": {"ε1": 8.3, "ε2": 37}, "dip_in_reflectance": {"wavelength_nm": 460, "reflectance_percent": 57}, "interband_ε2": {"0.5 eV": 22, "0.75 eV": 19, "1 eV": 16, "1.25 eV": 15, "1.5 eV": 18, "2 eV": 36, "3 eV": 18, "5 eV": 7.9}, "colour_CIELAB": {"L*": 84, "a*": -5, "b*": 4, "C*": 7}, "sunlight_absorbed_by_an_opaque_piece_percent": 41, "daylight_through_a_10_nm_film_percent": 12, "absorption_of_a_small_sphere_in_water_um2_per_um3": {"400 to 700 nm": 10, "700 to 1350 nm": 4.6}, "mean_interband_ε2_from_800_to_2500_nm": 17}, "ground_state": {"method": "r²SCAN", "program": "dft", "energy_above_hull_meV_per_atom": 54, "magnetic_order": "ferromagnetic"}, "notes_on_the_results": {"notes": ["The mean ε₁ first rises through zero at 1.04 eV, but with an ε₂ of 18 that is too damped to count as a plasmon. The lowest zero that is sharp, or has little loss, is the plasmon at 15.42 eV.", "Up to 8 eV, the mean ε₂ of the transitions between bands has a local peak of 40 at 2.1 eV. It is already over 1 at 0.3 eV, the lowest energy that is looked at, so no onset is given. A clear window, in which it stays under 1 just above the plasmon, is looked for only where the plasmon lies under 5 eV.", "Between 0.5 and 5 eV, a small sphere of it in water absorbs with its most prominent peak at 1.11 eV, where its cross-section for each volume is 6.0 μm² per μm³ and ε is 2.9 + 17i. By 5 eV that cross-section has risen further, to 67. The sphere's plasmon needs ε₁ near −3.5 and a small ε₂."]}, "run_times": {"this_property": ["r²SCAN single point with independent-particle optics (4 atoms, 16×16×16 k-mesh, 67 bands, k·p interpolation between the k-points, spin-polarised): 91 s on 4 vCPUs (AMD EPYC)."]}}